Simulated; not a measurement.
{"formula": "CuP4Se4I", "space_group": "Cmce", "property": "spin–orbit splittings at the band edges", "method": {"name": "r²SCAN with spin–orbit coupling", "program": "dft", "known_error": "In our tests on 11 semiconductors with no atom heavier than tellurium, r²SCAN's split-off energies were typically 5% under the measured ones (in Carrier and Wei, arXiv:cond-mat/0403409), while its gaps are usually too narrow, and its spin splittings have had only one test against measurement (Sakano et al., arXiv:1205.3005)."}, "notes": ["The bands, and so the gap, were made self-consistent with spin–orbit coupling, with no atom moved.", "The crystal has an inversion, which with time reversal keeps every level twofold, so no band's spins are split.", "Coordinates of k are in the reciprocal axes of the conventional cell.", "The remaining notes are on the crystal's structure and ground state.", "r²SCAN+rVV10 puts Cu's and Ag's filled d levels too high, so such a compound's gap is typically 0.6 to 1.1 eV too narrow, and can close."], "structure": {"cell": {"a": 14.77, "b": 11.986, "c": 12.325}, "sites": [["Cu", "8d", 0.0972, 0, 0], ["P", "16g", 0.1085, 0.1476, 0.2586], ["P", "16g", 0.1819, 0.0363, 0.1454], ["Se", "8e", 0.25, 0.4059, 0.25], ["Se", "8f", 0, 0.0226, 0.3102], ["Se", "16g", 0.2028, 0.1492, 0.4061], ["I", "8f", 0, 0.1817, 0.9781]], "relaxed_in": "r²SCAN+rVV10", "starting_structure": "a calculated one from the Materials Project"}, "values": {"r²SCAN_gap_without_the_coupling_eV": 1.83, "r²SCAN_gap_with_the_coupling_eV": 1.75, "valence_top_at": "zone-boundary point k = (1, 0, 0)", "conduction_bottom_at": "near k = (0.58, 0, 0.5)", "valence_spin_splitting_meV": 0, "valence_spin_splitting_coefficient_α_eV_Å": 0, "conduction_spin_splitting_meV": 0, "conduction_spin_splitting_coefficient_α_eV_Å": 0}, "ground_state": {"method": "r²SCAN+rVV10", "program": "dft", "energy_above_hull_meV_per_atom": 0, "magnetic_order": "none"}, "notes_on_the_results": {"notes": ["Without the coupling, neither edge is a threefold level that lies clear of the other bands, so no split-off energy is given."]}, "run_times": {"this_property": ["r²SCAN single point, 2 runs (40 atoms): 69 s (45 k-points) and 2.1 min (8 k-points) on 4 vCPUs.", "r²SCAN single point with band energies, 2 runs (40 atoms, 8 k-points): 61 s (bands at 20 k-points) and 1.7 min (bands at 37 k-points) on 4 vCPUs.", "r²SCAN+SOC single point with band energies (40 atoms, 8 k-points, with a search for the band edges over many further k-points): 83 s on 16 vCPUs (AMD EPYC).", "Together these used 46 vCPU-minutes."]}}